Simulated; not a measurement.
{"formula": "Hg2Sb3Br", "space_group": "C2/c", "property": "orbital make-up of the electronic states", "method": {"name": "r²SCAN+rVV10, with Löwdin's projections of the states", "program": "our DFT code", "known_error": "In our tests on 61 crystals, our DFT code and VASP agreed within 0.05 eV on a centre and 1 point on a share nine times in ten, but another choice of orbitals often changes a share by 10 to 60% of itself, and typically moves a centre by 0.1 eV, or by 0.3 for an early metal's d and 0.7 for a metal's p."}, "notes": ["Our DFT code projects the states on free atoms' orbitals, made orthogonal by Löwdin's method, and our own script averages over energy, so counts and shares are approximate.", "A shell's centre is the mean energy of the middle 80% of its filled states, over all its element's atoms, and its marks are the means around their 10% and 90% points. Its count includes its share of the bonds, so a formally empty shell has one too.", "Energies are from the valence-band top, and states are counted down to −17 eV. A shell may have gaps between its marks, so its centre is a mean and needn't be a level. Weight in a distant band can pull a mark far out, and the centre too.", "The shares of the highest filled and the lowest empty state are means over any states that are degenerate with them. Those within 0.3 eV can differ, since a flatter band nearby can outweigh that state.", "The rest of the states lies in shells that aren't named, such as most elements' outer s, or in no orbital, as between the atoms. Most metals' empty p shells aren't projected on, so their neighbours' counts and shares take in part of that weight.", "These states are calculated without spin–orbit coupling, which would split Br 4p, Hg 5d and Sb 5p.", "The remaining notes are on the crystal's structure and ground state.", "Without spin–orbit coupling, a narrow gap in r²SCAN+rVV10 of a compound of Sb, Te, Hg or Tl can be too wide as well as too narrow."], "caution": "The crystal's structure or ground state is in some doubt; see the notes after the results.", "values": {"filled_shells": {"Hg 5d": {"electrons_per_atom": 9.9, "centre_eV": -6.63, "lower_mark_eV": -7.2, "upper_mark_eV": -6.2}, "Sb 5s": {"electrons_per_atom": 1.8, "centre_eV": -8.86, "lower_mark_eV": -11.2, "upper_mark_eV": -3.7}, "Sb 5p": {"electrons_per_atom": 3.4, "centre_eV": null, "lower_mark_eV": null, "upper_mark_eV": -0.5}, "Br 4p": {"electrons_per_atom": 5.7, "centre_eV": -1.93, "lower_mark_eV": -3.8, "upper_mark_eV": -1.0}}, "shares_within_0.3_eV_of_the_valence_band_top_percent": {"Sb 5p": 79, "Br 4p": 9, "Sb 5s": 3, "Hg 5d": 2, "the rest": 8}, "shares_within_0.3_eV_of_the_conduction_band_bottom_percent": {"Sb 5p": 52, "Sb 5s": 15, "Br 4p": 5, "Hg 5d": 2, "the rest": 27}, "shares_of_the_highest_filled_state_percent": {"Sb 5p": 86, "Br 4p": 4, "Hg 5d": 2, "the rest": 7}, "shares_of_the_lowest_empty_state_percent": {"Sb 5p": 58, "Sb 5s": 13, "Br 4p": 3, "Hg 5d": 2, "the rest": 25}}, "structure": {"cell": {"a": 8.236, "b": 10.341, "c": 9.028, "beta": 102.19}, "sites": [["Hg", "8f", 0.2267, 0.1406, 0.1503], ["Sb", "4e", 0, 0.2915, 0.25], ["Sb", "8f", 0.1572, 0.4453, 0.4975], ["Br", "4e", 0, 0.8403, 0.25]], "relaxed_in": "r²SCAN+rVV10", "starting_structure": "a calculated one, made by putting other elements into a structure from the Materials Project or the Crystallography Open Database and relaxing it with the learned potential PET-OMat"}, "ground_state": {"method": "r²SCAN+rVV10", "program": "our DFT code", "energy_above_hull_meV_per_atom": 2, "magnetic_order": "none"}, "notes_on_the_results": {"notes": ["Part of Sb 5p lies far down, among the s bands, which pull its lower mark down to −6.9 eV, and can pull its centre too, which comes out at −2.47 eV, so neither is given as a value.", "The remaining notes are on the crystal's structure and ground state.", "Learned potentials relaxed some other structures of this formula and put them higher, and DFT didn't calculate them, so one may still be lower."]}, "run_times": {"this_property": ["Our DFT code, r²SCAN+rVV10 single point with density of states (12 atoms, 100 k-points, 567-point k-mesh for the density of states): 32 s on 16 vCPUs (AMD EPYC)."]}}